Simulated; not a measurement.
{"formula": "BiNiUO6", "space_group": "P-3", "property": "effective masses", "method": {"name": "r²SCAN+U without spin–orbit coupling or phonons, as the bare bands' conductivity masses, averaged over each edge's carriers at 300 K", "program": "The DFT code and BoltzTraP2 26.3.1", "known_error": "We have no test on magnets or on f bands, whose masses depend strongly on the functional and the U."}, "notes": ["A carrier's mass is the harmonic mean over directions.", "The distance to the next band is the least at one k-point, among the states within 0.1 eV of the edge.", "The moments are held in their order, which a real crystal may have lost at 300 K. Another order, even of nearly the same energy, can halve or double a heavy mass.", "Values are capped at 50 mₑ. A heavier mass is only rough, and the interpolation's noise can make it far too light.", "These masses can depend strongly on the U, and with the same U two codes differed by a quarter in one of our tests. Real carriers in such a crystal may hop as small polarons, which are left out.", "In reality an actinide's 5f bands are much changed by spin–orbit coupling and by correlation, which are left out, so the figures for any edge that is made of them are only a rough guide.", "The remaining notes are on the crystal's structure and ground state.", "In our tests on oxides of divalent Mn or Ni, the gap in r²SCAN with a U was mostly too narrow, by up to 1.8 eV.", "r²SCAN+U can choose the wrong magnetic order, or give one to a crystal that really has none."], "caution": "Some of these results are doubtful; see the notes after them.", "structure": {"cell": {"a": 5.322, "c": 9.733}, "sites": [["Bi", "1a", 0, 0, 0], ["Bi", "1b", 0, 0, 0.5], ["Ni", "2d", "1/3", "2/3", 0.2413], ["U", "2d", "1/3", "2/3", 0.7574], ["O", "6g", 0.0012, 0.3608, 0.6437], ["O", "6g", 0.0068, 0.3331, 0.125]], "relaxed_in": "r²SCAN+U (U = 2.4 eV on Ni and 1 eV on uranium)", "starting_structure": "a calculated one from the Alexandria database"}, "values": {"electron_mass_mₑ": 2.8, "electron_masses_by_direction_mₑ": {"in the ab plane": 3.7, "along c": 1.8}, "electron_density_of_states_mass_mₑ": 2.7, "effective_density_of_conduction_states_at_300_K_per_cm3": 1.1e+20, "distance_to_the_next_conduction_band_of_its_spin_eV": 0.01, "hole_mass_mₑ": 2.8, "hole_masses_by_direction_mₑ": {"in the ab plane": 1.9, "along c": "over 50"}, "hole_density_of_states_mass_mₑ": 3.5, "effective_density_of_valence_states_at_300_K_per_cm3": 1.7e+20, "distance_to_the_next_valence_band_of_its_spin_eV": 0.29}, "ground_state": {"method": "r²SCAN+U", "program": "dft", "energy_above_hull_meV_per_atom": 63, "magnetic_order": "antiferromagnetic"}, "notes_on_the_results": {"notes": ["Holes: 1.92 mₑ in the ab plane and 50 along c, with a harmonic mean of 2.82. Their density-of-states mass, with all bands and valleys, is 3.51 mₑ. At the edge's own wavevector, the next band of its spin lies 0.42 eV lower. Among the states within 0.1 eV of the edge, that vertical distance falls to about 0.29 eV.", "The gap of these bands, 0.69 eV, is well under HSE06's, 1.38, but HSE06 can overstate the gaps of such compounds, so either may be the nearer.", "The magnetic cell is twice as large as the crystal's primitive cell. That folds the bands, so the next band can be the same one, brought from another wavevector.", "The remaining notes are on the crystal's structure and ground state.", "The crystal's relaxation began in space group P-31c with 18 atoms in the primitive cell, and didn't keep that symmetry.", "The ground state's band edges weren't searched for again with spin–orbit coupling, so its gap with that may be too wide."]}, "run_times": {"this_property": ["r²SCAN+U single point with band energies, 8 runs (36 atoms, 300 k-points, spin-polarised): from 2.4 min (bands at 160 k-points) to 6.8 min (bands at 179 k-points) on 16 vCPUs, summing to 35 min.", "BoltzTraP2, band interpolation and Boltzmann transport (36 atoms, 8 bands, 205 irreducible k-points): 4 s on 4 vCPUs (AMD EPYC).", "Together these used 9.4 vCPU-hours."]}}